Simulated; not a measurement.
{"formula": "KBOF2", "space_group": "P2_1/c", "property": "effective masses", "method": {"name": "r²SCAN without spin–orbit coupling or phonons, as the bare bands' conductivity masses, averaged over each edge's carriers at 300 K", "program": "The DFT code and BoltzTraP2 26.3.1", "known_error": "We have no test on bands as narrow as its holes', whose masses depend strongly on the functional, and whose real carriers often hop as small polarons, while in our tests the electrons' masses of 12 semiconductors were 8% off HSE06's."}, "notes": ["A carrier's mass is the harmonic mean over directions.", "The distance to the next band is the least at one k-point, among the states within 0.1 eV of the edge.", "A density-of-states mass gives the effective density of states at 300 K, and can lie under the conductivity mass where a band isn't parabolic.", "Values are capped at 50 mₑ. A heavier mass is only rough, and the interpolation's noise can make it far too light.", "The remaining notes are on the crystal's structure and ground state.", "The gap in r²SCAN is typically 20 to 30% too narrow, by our tests."], "structure": {"cell": {"a": 9.732, "b": 6.919, "c": 15.077, "beta": 128.7}, "sites": [["K", "4e", 0.1039, 0.0928, 0.431], ["K", "4e", 0.2852, 0.5664, 0.5823], ["K", "4e", 0.347, 0.7163, 0.8527], ["B", "4e", 0.0844, 0.1476, 0.1762], ["B", "4e", 0.2859, 0.1079, 0.6913], ["B", "4e", 0.346, 0.2332, 0.8654], ["O", "4e", 0.1414, 0.2386, 0.6256], ["O", "4e", 0.1999, 0.1392, 0.2967], ["O", "4e", 0.3576, 0.0828, 0.8062], ["F", "4e", 0.051, 0.549, 0.6313], ["F", "4e", 0.0896, 0.7152, 0.3665], ["F", "4e", 0.2292, 0.5818, 0.1357], ["F", "4e", 0.3431, 0.1514, 0.9531], ["F", "4e", 0.421, 0.1662, 0.6827], ["F", "4e", 0.4902, 0.6547, 0.0692]], "relaxed_in": "r²SCAN", "starting_structure": "a measured one from the Crystallography Open Database"}, "values": {"electron_mass_mₑ": 0.61, "electron_masses_by_direction_mₑ": {"at 5° from the normal to the bc plane": 0.59, "along b": 0.61, "at 5° from c": 0.62}, "electron_density_of_states_mass_mₑ": 0.6, "effective_density_of_conduction_states_at_300_K_per_cm3": 1.2e+19, "conduction_bottom_at": "Γ", "distance_to_the_next_conduction_band_eV": 0.84, "hole_mass_mₑ": "over 50", "hole_masses_by_direction_mₑ": {"at 6° from the normal to the ab plane": 36, "along b": "over 50", "at 6° from a": "over 50"}, "hole_density_of_states_mass_mₑ": 24, "effective_density_of_valence_states_at_300_K_per_cm3": 2.9e+21, "valence_top_at": "Γ", "distance_to_the_next_valence_band_eV": 0.0}, "ground_state": {"method": "r²SCAN", "program": "dft", "energy_above_hull_meV_per_atom": 0, "magnetic_order": "none"}, "notes_on_the_results": {"notes": ["Holes, whose edge lies at Γ: 35.8 mₑ at 6° from the normal to the ab plane, 82 along b and 170 at 6° from a, with a harmonic mean of 65. Their density-of-states mass, with all bands and valleys, is 23.6 mₑ. At the edge's own wavevector, the next band lies 0.03 eV lower. Among the states within 0.1 eV of the edge, that vertical distance falls to zero."]}, "run_times": {"this_property": ["r²SCAN single point with band energies, 7 runs (60 atoms, 12 k-points): from 10 s (bands at 1 k-point) to 2.0 min (bands at 320 k-points) on 16 vCPUs (AMD EPYC), summing to 7.4 min.", "BoltzTraP2, band interpolation and Boltzmann transport (60 atoms, 10 bands, 356 irreducible k-points): 14 s on 4 vCPUs (AMD EPYC).", "Together these used 2.0 vCPU-hours."]}}